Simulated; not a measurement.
{"formula": "Y3ScS4", "space_group": "Cmmm", "property": "band gap", "method": {"name": "HSE06, without phonons or spin–orbit coupling", "program": "dft", "known_error": "In our tests HSE06 closed several narrow gaps, of up to 0.3 eV, and an optical one of 0.75 eV. A zero can also be false where the real crystal has a lower symmetry."}, "notes": ["The calculation keeps the crystal's symmetry, so it could miss a gap that needs orbitals or charges to order, or atoms to pair."], "values": {"band_gap_eV": 0.0}, "structure": {"cell": {"a": 7.715, "b": 10.905, "c": 3.857}, "sites": [["Y", "2a", 0, 0, 0], ["Y", "4f", 0.25, 0.25, 0.5], ["Sc", "2b", 0.5, 0, 0], ["S", "4h", 0.2606, 0, 0.5], ["S", "4i", 0, 0.2553, 0]], "relaxed_in": "r²SCAN", "starting_structure": "a calculated one from the Alexandria database"}, "ground_state": {"method": "r²SCAN", "program": "dft", "energy_above_hull_meV_per_atom": 20, "band_gap_eV": 0.0, "magnetic_order": "none"}, "run_times": {"this_property": ["HSE06 single point with band energies (8 atoms, 96 k-points, bands at 10 k-points): 22 s on 16 vCPUs (AMD EPYC)."]}}